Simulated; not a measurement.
{"title": "Diffusion of Cu through Ag, by vacancies", "series": ["Cu in elemental metals, on the host's site", "Guests in Ag, on the host's site"], "method": "Plane-wave PAW DFT in our DFT code, in a neutral periodic cell of the ideal crystal, of fixed size, at 0 K, with no zero-point energy or spin–orbit coupling. The learned potential PET-MAD-S 1.6 proposed starting structures, and gives none of the values. r²SCAN relaxed them with quicker settings: a 2×2×2 k-mesh, a smearing of 0.2 eV, coarser grids, larger cores for a host's late metals, and plane waves that fade out around 390 eV. r²SCAN's energies are single points at those structures, on a 6×6×6 mesh (interpolated from a coarser one) with that cutoff at 450 eV and a search for lower electronic and magnetic states, and are extrapolated from a smearing of 0.1 eV to none. PBEsol, RPBE and optB86b-vdW gave single points on the coarse mesh, with spin only where r²SCAN has moments and with those structures stretched to each one's own lattice, and take r²SCAN's correction for the mesh.", "search": "The potential found 3 forms and tried 33 paths between them. r²SCAN then made 4 relaxations, screened the saddles that could matter by single points, and made 2 climbing-image elastic bands, from bent starts. No saddle's vibrations were calculated. The search allows one vacancy, within 5.3 Å of the guest, and at most one host atom on a wrong site, so it leaves out clusters of vacancies. This is diffusion through the perfect lattice, while in a real film grain boundaries are often much faster.", "definitions": "The migration barrier is the highest saddle of the lowest path found on which the guest can travel without end, over the defect's lowest form. The pair has to travel as a whole, so the vacancy must also get round the guest, or leave it and come back. A binding energy is positive where the two attract. The activation energies are the highest saddle over the lone guest on its site, with and without the cost of making the vacancy, and hold at low temperature while few guests are paired. But where a vacancy costs less than the binding energy, most guests on these sites are paired in equilibrium, so the one with equilibrium vacancies counts from the pair, and equals the migration barrier. Clusters aren't allowed for. A guest that prefers another sort of site has to pay that difference too. A removed host atom joins the host. A relaxation volume is by how much the defect would swell a free crystal, and directions are on the conventional cell's three axes.", "known_errors": "Against measurements, the main method's activation energies were 7% off on average (0.23 eV, and at worst 32% too low, for Pt in Pt) for self-diffusion in 9 metals, and 6% off on average (0.22 eV, and at worst 17% too high, for Al in Zr) for 14 solutes in Ni, W, Ti and Zr. Differences between guests in one host were off by 0.28 eV, which is 74% of their mean size, and 10 of the 11 over 0.3 eV had the right sign. That misses our mark for the differences. The barrier wasn't checked apart from the other terms. In tests, a final mesh 1.6 times as dense moved 9 barriers by 0.01 eV on average (0.4% of their size, and 0.03 eV at most), and 21 vacancies' formation energies by 0.03 eV on average (1.4% of their size, and 0.13 eV at most). Cells of twice the size moved 14 barriers by 0.09 eV on average (3.0% of their size, and 0.39 eV at most), and 12 vacancies' formation energies by 0.07 eV on average (2.3% of their size, and 0.29 eV at most). VASP in our DFT code's place moved 7 barriers by 0.01 eV on average (0.3% of their size, and 0.02 eV at most), and 4 vacancies' formation energies by 0.01 eV on average (0.3% of their size, and 0.02 eV at most). The search can miss a lower path or form. Of 53 routes that a test searched again, twice as hard and with other potentials, 4 ended with a saddle or a resting form over 0.1 eV lower, and 2 with one that much higher, by up to 23% of the barrier. Binding energies are less sure in proportion. The denser mesh moved 7 of them by 0.03 eV on average (9% of their size, and 0.06 eV at most), and the larger cells moved 10 by 0.04 eV (10%, and 0.14 eV at most).", "host": {"name": "Ag", "structure": "face-centred cubic", "space_group": "Fm-3m (225)", "r²SCAN lattice constants, Å": [4.105, 4.105, 4.105], "r²SCAN bulk modulus, GPa": 104, "supercell": "108 sites, at least 12.31 Å from their images"}, "values": {"migration barrier, eV": {"r²SCAN": 0.61, "PBEsol": 0.71, "RPBE": 0.56, "optB86b-vdW": 0.64}, "vacancy's formation energy, eV": {"r²SCAN": 0.84, "PBEsol": 0.99, "RPBE": 0.64, "optB86b-vdW": 0.95}, "activation energy with equilibrium vacancies, eV": {"r²SCAN": 1.44, "PBEsol": 1.69, "RPBE": 1.18, "optB86b-vdW": 1.57}, "binding energy of the lowest pair, eV": {"r²SCAN": 0.01, "PBEsol": 0.01, "RPBE": 0.01, "optB86b-vdW": 0.01}, "activation energy at a fixed concentration of vacancies, eV": {"r²SCAN": 0.6, "PBEsol": 0.7, "RPBE": 0.55, "optB86b-vdW": 0.62}, "r²SCAN binding energy of a pair 5.03 Å apart, eV": -0.01, "the path's highest hop that moves the guest": {"in which": "the guest moves 3.02 Å", "its top over the lowest pair, eV": {"r²SCAN": 0.61, "PBEsol": 0.71, "RPBE": 0.56, "optB86b-vdW": 0.64}}, "directions": "That barrier is for travel in all three dimensions.", "agreement": "r²SCAN, PBEsol, RPBE and optB86b-vdW put the migration barrier from 0.56 to 0.71 eV, a spread of 25% of r²SCAN's value."}, "rates": {"about": "Each is log₁₀ of a rate in s⁻¹, as ν exp(−E/kT) with that functional's energy. ν is 2.1 THz, the frequency in a sine-shaped well of the limiting hop's r²SCAN height, length and mass. That leaves out the entropy and the number of equivalent hops, which can add two or more decades, and an error of 0.1 eV is 0.75 decades at 400 °C.", "one pair's passages over the highest saddle": {"100 °C": {"r²SCAN": 4.0, "PBEsol": 2.8, "RPBE": 4.8, "optB86b-vdW": 3.7}, "400 °C": {"r²SCAN": 7.7, "PBEsol": 7.0, "RPBE": 8.1, "optB86b-vdW": 7.6}, "800 °C": {"r²SCAN": 9.4, "PBEsol": 9.0, "RPBE": 9.7, "optB86b-vdW": 9.3}}, "one guest atom's, with equilibrium vacancies": {"100 °C": {"r²SCAN": -7.2, "PBEsol": -10.5, "RPBE": -3.7, "optB86b-vdW": -8.9}, "400 °C": {"r²SCAN": 1.5, "PBEsol": -0.3, "RPBE": 3.5, "optB86b-vdW": 0.6}, "800 °C": {"r²SCAN": 5.5, "PBEsol": 4.4, "RPBE": 6.8, "optB86b-vdW": 5.0}}}, "the lowest form, in r²SCAN": {"form": "The guest is on a site of Ag, 0.02 Å from its centre. Empty site: Ag (4.1 Å from the guest).", "guest's nearest atoms' distances, Å": {"Ag": [2.84, 2.84, 2.84, 2.84, 2.84, 2.84, 2.85, 2.85, 2.87, 2.87, 2.87, 2.87]}, "guest's Bader charge, e": 0.11, "guest's Bader volume, Å³": 13.8, "guest's moment, μB": 0.0, "relaxation volume, Å³": -11.0, "atoms around the guest (x y z from it, Å)": "Ag 0.00 -2.02 1.99; Ag 0.00 -2.02 -2.00; Ag -2.00 -2.02 0.00; Ag 2.00 -2.02 0.00; Ag -2.01 0.01 2.01; Ag -2.01 0.01 -2.01; Ag 2.01 0.01 2.01; Ag 2.01 0.01 -2.01; Ag 0.00 2.04 2.02; Ag -2.02 2.04 0.00; Ag 2.02 2.04 0.00; Ag 0.00 2.04 -2.02"}, "the highest saddle, in r²SCAN": {"on a hop in which": "the guest moves 3.02 Å", "guest's nearest atoms' distances, Å": {"Ag": [2.56, 2.57, 2.58, 2.58, 3.07, 3.07, 3.12, 3.12]}, "guest's Bader charge, e": 0.13, "guest's Bader volume, Å³": 16.8, "guest's moment, μB": 0.0, "relaxation volume, Å³": -7.5, "atoms around the guest (x y z from it, Å)": "Ag 1.01 -1.00 -2.13; Ag 1.01 -1.00 2.14; Ag -1.03 1.04 -2.12; Ag -1.03 1.03 2.13; Ag 0.92 -2.93 0.00; Ag 2.93 -0.92 0.00; Ag -0.96 2.97 0.00; Ag -2.97 0.96 0.00"}, "path": {"about": "Energies here are r²SCAN's with the quicker settings, over form A, which is the lowest with the final ones. These hops can be repeated without end, and each round advances the guest by 1.45 Å along [1 0 -1] on average.", "forms": {"A": {"energy, eV": 0.0, "form": "The guest is on a site of Ag, 0.02 Å from its centre. Empty site: Ag (4.1 Å from the guest)."}, "B": {"energy, eV": 0.04, "form": "The guest is on a site of Ag, 0.06 Å from its centre. Empty site: Ag (3.0 Å from the guest)."}}, "hops": [{"from": "B", "to": "B", "in which": "the guest moves 3.02 Å", "top, eV": 0.58}, {"from": "B", "to": "B", "in which": "an atom of Ag moves 2.7 Å", "top, eV": 0.46}]}, "run_times": ["r²SCAN relaxation of the perfect supercell, in our DFT code (108 atoms): 87 s on 16 vCPUs (AMD EPYC).", "r²SCAN single points at the full cutoff, on the fine mesh with a search for lower electronic states, and on the coarse mesh, in our DFT code, 7 runs (107 to 108 atoms): 39 to 53 s each on one H100.", "single points in PBEsol, RPBE, optB86b-vdW, in our DFT code, 4 runs (107 to 108 atoms): 11 to 28 s each on one H100.", "relaxations of a reference crystal or molecule in each functional, in our DFT code, 4 runs (1 atoms): 7 to 16 s each on 8 vCPUs (AMD EPYC, Intel Xeon).", "a search for forms and paths with the learned potential PET-MAD-S 1.6, which only proposes structures (107 atoms): 636 s on 8 vCPUs (AMD EPYC).", "a stretch of the search for the lowest path, which is many r²SCAN relaxations and elastic bands, in our DFT code (107 atoms): 47 s on one H100.", "a search for single sites' forms with the learned potential PET-MAD-S 1.6, which only proposes structures, 2 runs (107 to 108 atoms): 128 to 145 s each on 4 vCPUs (AMD EPYC, Intel Xeon).", "r²SCAN relaxations of one site, in our DFT code, 2 runs (107 to 108 atoms): 74 to 76 s each on 8 vCPUs (AMD EPYC)."]}